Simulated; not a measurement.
{"formula": "Li2Ga7", "space_group": "Cm", "property": "refractive index and optical absorption", "method": {"name": "r²SCAN by independent particles, moved to HSE06's gap, without excitons, local fields, phonons or spin–orbit coupling", "program": "dft", "known_error": "In our tests on 54 crystals with direct gaps over 1.2 eV, it missed the refractive index measured below the gap by 3% on average, while Abbe numbers were about a quarter too high, and absorption near the edge was often only half the measured."}, "notes": ["Coordinates of k are in the reciprocal axes of the conventional cell."], "caution": "The crystal's structure or ground state is in some doubt; see the notes after the results.", "structure": {"cell": {"a": 12.177, "b": 8.37, "c": 7.361, "beta": 114.98}, "sites": [["Li", "2a", 0, 0, 0], ["Li", "2a", 0.2366, 0, 0.8625], ["Li", "4b", 0.3096, 0.3, 0.486], ["Ga", "2a", 0.0403, 0, 0.4451], ["Ga", "2a", 0.2089, 0, 0.3044], ["Ga", "2a", 0.4239, 0, 0.5625], ["Ga", "2a", 0.6096, 0, 0.2023], ["Ga", "2a", 0.6333, 0, 0.548], ["Ga", "2a", 0.8239, 0, 0.1822], ["Ga", "4b", 0.0632, 0.2408, 0.6643], ["Ga", "4b", 0.176, 0.2433, 0.0782], ["Ga", "4b", 0.2846, 0.3379, 0.8588], ["Ga", "4b", 0.4541, 0.1582, 0.889]], "relaxed_in": "r²SCAN", "starting_structure": "a calculated one from the Materials Project"}, "values": {"refractive_index_at_long_wavelengths": 4.9, "electronic_permittivity": 24.0, "refractive_index_at_589_nm": 5.84, "refractive_index_at_589_nm_by_polarisation": {"at 17° from c": 5.68, "along b": 5.76, "at 42° from a": 6.07}, "birefringence_at_long_wavelengths": 0.223, "birefringence_at_589_nm": 0.394, "abbe_number": null, "onset_of_direct_absorption_at_1_per_μm_eV": 0.92, "onset_above_band_gap_eV": 0.59, "onset_of_direct_absorption_at_10_per_μm_eV": 1.24, "direct_absorption_at_589_nm_per_μm": 59, "efficiency_of_an_ideal_solar_cell_0.5_μm_thick_by_direct_absorption_percent": 4.5}, "ground_state": {"method": "r²SCAN", "program": "dft", "energy_above_hull_meV_per_atom": 0, "magnetic_order": "none"}, "notes_on_the_results": {"notes": ["Every transition is moved up by 0.21 eV, which makes the least direct gap 0.89 eV, as in HSE06. The band gap in HSE06 is 0.33 eV, and without phonons nothing is absorbed between the two.", "The transition across r²SCAN's least direct gap, at a point near k = (0.29, 0, −0.14), is allowed: its Kane energy 2|p|²/m is 3.27 eV, as a mean over polarisations. Another strong transition lies only 0.07 eV higher, and isn't counted.", "Some polarisation reaches 1 per μm at 0.89 eV, and at 1.15 eV all of them do, a spread of 0.26 eV. The first polarisation lies along b and the last at 19° from a, 90° apart.", "Up to 8 eV, the mean ε₂, smoothed by 0.1 eV, has a peak of 36 at 3.1 eV.", "Light of 589 nm lies above the direct gap, so the index there is the real part of a complex one, which we haven't tested and which can change fast with the wavelength. The mean index doesn't rise from 656 nm to 486, where it is 6.12 and 5.13, so it has no Abbe number.", "Sunlight (AM1.5G) offers 68.3 mA/cm² above the band gap of 0.33 eV, of which a film 500 nm thick on a mirror, with no reflection at its front, absorbs 51.4 by direct transitions. With only the radiative loss of a perfect absorber with that gap, a film's efficiency would be 4.5%.", "The onsets share the error of HSE06's gap. In our tests on 27 semiconductors to which it gave under 1 eV, HSE06 missed the measured gap by 0.2 eV on average.", "The remaining notes are on the crystal's structure and ground state.", "The crystal's relaxation moved far from the starting structure.", "In r²SCAN, a gap as narrow as this crystal's is often half the real one, or less."]}, "run_times": {"this_property": ["HSE06 single point with band energies, 4 runs (18 atoms, 48 k-points): from 36 s (bands at 6 k-points) to 3.7 min (bands at 15 k-points) on 16 vCPUs, summing to 8.2 min.", "r²SCAN single point with independent-particle optics (18 atoms, 105 k-points, 164 bands, k·p interpolation between the k-points): 76 s on 16 vCPUs (Intel Xeon).", "r²SCAN single point with independent-particle optics (18 atoms, 105 k-points, 1 k-point for the optics, 25 empty bands): 30 s on 16 vCPUs (Intel Xeon).", "Together these used 2.6 vCPU-hours."]}}